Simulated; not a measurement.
{"film": "amorphous HfSiO₄", "guest": "Mo", "charge": "+2", "method": "Plane-wave PAW DFT in our DFT code, at Γ, in fixed periodic cells with one added atom of the guest. Many starts were proposed by a learned potential, and r²SCAN found every structure here, with a cutoff of 330 eV, coarse grids and a held total spin. Energies are single points at those structures, with a free spin and the program's search for lower electronic states, in r²SCAN, r²SCAN+rVV10 and PBEsol at 570 eV, and in HSE06 and DD-PBE0 at 510 eV. (The cutoffs are smooth, and the program's warnings quote their upper ends, 10% higher.) Another method may prefer another site, spin or path than r²SCAN's. DD-PBE0 is PBE0 with 1/ε∞ of exact exchange, here 0.33. A full shell with a wide gap was tested for a magnetic state only in r²SCAN. There is no spin–orbit coupling, and no thermal or zero-point term. A cell's highest filled and lowest empty Kohn–Sham levels are given where they lie at the guest, shifted for its images, which can put them outside the gap.", "cells": "The film is modelled by 6 periodic cells, with no surface, which were chosen from 8 for a low energy, a wide gap and few dangling bonds. First the learned potential PET-MAD-S 1.6 quenched them from the melt at a median rate of about 70 K/ps, with springs to keep hot anions from pairing. r²SCAN, in an earlier build of our DFT code, then aged each by keeping whichever of over 100 local disturbances lowered it, and r²SCAN+rVV10 relaxed it to zero stress. This record uses 3 of them.", "check_against_measurements": "This film and charge haven't been checked. In the method's main check, which it missed, singly charged ions' barriers in SiO₂ and As₂Se₃ were about a quarter too low. Six looser comparisons were from 56% too low to 31% too high, and four disputed or doubtful measurements were missed by factors of 2 to 9.", "known_errors": "Cells' barriers scatter by a median 21% of their mean. A missed chain leaves a barrier too high, and a missed site too low. Searched twice as hard from another seed, 11 barriers under 2.8 eV moved by a mean of 7% (37% at worst). Higher ones are usually too high: 11 moved by a mean of 12% (39% at worst), mostly downwards. The RPA, at r²SCAN's structures, differed from 113 full shells' barriers by a mean of 4%, and VASP's r²SCAN from 14 barriers by 1%. In cells four times as large, 9 barriers at charge +1 moved by a mean of 1.4%, and 3 other saddles weren't found again. Real films have rarer and deeper traps, and other defects, than a few small cells do.", "film_alone": {"atoms_in_a_cell": {"Hf": 18, "O": 72, "Si": 18}, "density_g_per_cm3": 5.52, "r²SCAN_permittivity_at_Γ_as_a_median_of_three_cells": {"static": 8.7, "optical": 3.03}, "gap_at_Γ_eV": {"r²SCAN": 4.81, "r²SCAN+rVV10": 4.77, "PBEsol": 4.25, "HSE06": 5.96, "DD-PBE0": 7.52}}, "definitions": "A cell's barrier is the highest top on the lowest chain of hops found that takes the guest from its lowest site to a site at least 10 Å away, and counts from the lowest site. The search, in r²SCAN, pulled the guest from the low sites in many directions, ran elastic bands between some of them, converged the saddles that mattered, and relaxed to both sides of each. The other methods were run only at the first site and r²SCAN's one or two highest tops, so they can miss their own highest. It's that atom's own barrier, with no field and no other defect. The charge is the whole cell's, and the barrier has no correction for its images. The film's strain energy is that of its atoms as they stand, with the guest taken away, over the untouched film. Its lasting change compares the last site with the first, each emptied and relaxed. Two of the film's atoms count as bonded up to 0.33 Å over their covalent radii's sum, unless both are Si, Ge, B or P and they share two or more N, O or C neighbours. A bond is listed as broken or made only if their distance also changes by over 0.5 Å, and a metal's contacts with metals, Si or Ge aren't listed.", "this_charge's_mean_energy_over_the_stablest_at_mid-gap_eV": {"r²SCAN": 0.0, "HSE06": 0.07}, "mean_barrier_eV": {"r²SCAN": 2.49, "r²SCAN+rVV10": 2.48, "PBEsol": 2.14, "HSE06": 2.48, "DD-PBE0": 2.54}, "methods_spread_percent_of_r²SCAN's": 16, "methods_agree_on_the_cells'_order": true, "rates": {"about": "log₁₀ of the rate a second of such a move, from each method's mean barrier, with an assumed prefactor of 10¹³ a second, no field, and the film and the charge unchanged. An error of 0.2 eV is 1.5 powers of ten at 400 °C.", "100 °C": {"r²SCAN": -20.6, "r²SCAN+rVV10": -20.5, "PBEsol": -15.9, "HSE06": -20.5, "DD-PBE0": -21.3, "r²SCAN's_slowest_and_fastest_cells": [-24.3, -16.5]}, "400 °C": {"r²SCAN": -5.6, "r²SCAN+rVV10": -5.6, "PBEsol": -3.0, "HSE06": -5.6, "DD-PBE0": -6.0, "r²SCAN's_slowest_and_fastest_cells": [-7.7, -3.4]}}, "by_cell": {"cell 1": {"search": "19 paths that a learned potential proposed, 229 pulls and 8 bands met 126 sites and 63 converged saddles, in 9,310 force calls, of which the last 4,082 gained little or nothing.", "barrier_eV": {"r²SCAN": 2.51, "r²SCAN+rVV10": 2.52, "PBEsol": 2.08, "HSE06": 2.5, "DD-PBE0": 2.6}, "r²SCAN": {"lowest_site": {"film's_bonds_changed": {"broken": {"Hf–O": 1, "Si–O": 1}, "made": {"Hf–O": 1}}, "neighbours_Å": "O 2.09, O 2.12, O 2.24, O 2.28", "guest's_Bader_charge_e": 1.48, "cell's_moment_μB": 4.0, "guest's_Hirshfeld_moment_μB": 3.44, "highest_filled_level": {"over_the_film's_valence_edge_eV": 1.2, "share_on_the_guest": 0.78}, "film's_strain_energy_eV": 1.77, "atoms_within_3.6_Å_of_the_guest_xyz": "O 2.07 -0.11 -0.24; O 0.55 -1.39 1.50; O 0.00 0.70 -2.12; O -2.23 0.06 0.46; O 0.55 1.87 2.28; O 1.03 -1.80 -2.35; Si 0.11 -0.68 -3.08; O -2.20 1.84 -1.46; Hf 2.63 -1.58 1.15; Si -0.55 -2.21 2.41; Si -3.17 0.79 -0.72; Si -1.08 1.86 -2.60; O -1.84 -1.27 2.68; Si 3.28 0.74 -0.99; Si -2.98 -0.44 1.92"}, "highest_top": {"distance_from_the_lowest_site_Å": 5.5, "film's_bonds_changed_since_then": {"broken": {"Hf–O": 1}, "made": {"Hf–O": 1, "Si–O": 1}}, "neighbours_Å": "O 2.06, O 2.13, O 2.14, O 2.40, O 2.55", "guest's_Bader_charge_e": 1.43, "cell's_moment_μB": 4.0, "guest's_Hirshfeld_moment_μB": 3.27, "highest_filled_level": {"over_the_film's_valence_edge_eV": 1.46, "share_on_the_guest": 0.72}, "lowest_empty_level": {"over_the_film's_valence_edge_eV": 3.61, "share_on_the_guest": 0.55}, "film's_strain_energy_eV": 2.45, "atoms_within_3.6_Å_of_the_guest_xyz": "O -0.80 1.76 -0.71; O -0.02 0.16 2.12; O 0.50 -2.04 -0.38; O 1.85 -0.19 -1.51; O -0.41 -0.77 -2.40; Si 0.97 -1.51 -1.91; Hf -1.76 0.77 -2.34; Si -0.18 3.04 0.13; O 0.46 2.60 1.57; Si 0.91 1.46 2.60; Si -0.42 -3.07 0.56; Si -0.81 -1.12 2.85; O -0.26 -2.42 2.04; O -3.01 0.11 -1.04; O 2.45 1.08 2.35; O -2.37 -0.88 2.56"}, "hops": [{"top_eV": 1.58, "neighbours_at_the_top_Å": "O 2.08, O 2.17, O 2.23, O 2.33, O 2.65", "next_site_eV": 0.79, "neighbours_there_Å": "O 2.09, O 2.12, O 2.26, O 2.33, O 2.71, O 2.73", "guest_moves_Å": 4.2, "film's_largest_move_Å": 0.5, "lesser_sites_passed": 4}, {"top_eV": 1.91, "neighbours_at_the_top_Å": "O 2.16, O 2.18, O 2.21, O 2.29, O 2.36", "next_site_eV": 0.51, "neighbours_there_Å": "O 2.08, O 2.19, O 2.28, O 2.38, O 2.67", "guest_moves_Å": 4.3, "film's_largest_move_Å": 0.9, "lesser_sites_passed": 3}, {"top_eV": 1.62, "neighbours_at_the_top_Å": "O 2.11, O 2.27, O 2.31, O 2.31, O 2.52, O 2.57", "next_site_eV": 1.08, "neighbours_there_Å": "O 2.13, O 2.15, O 2.19, O 2.30", "guest_moves_Å": 3.3, "film's_largest_move_Å": 0.9, "lesser_sites_passed": 6}, {"top_eV": 2.1, "neighbours_at_the_top_Å": "O 2.12, O 2.13, O 2.21", "next_site_eV": 0.63, "neighbours_there_Å": "O 2.10, O 2.13, O 2.16, O 2.19", "guest_moves_Å": 6.9, "film's_largest_move_Å": 0.2, "lesser_sites_passed": 7}, {"top_eV": 2.51, "neighbours_at_the_top_Å": "O 2.06, O 2.13, O 2.14, O 2.40, O 2.55", "next_site_eV": 0.51, "neighbours_there_Å": "O 2.08, O 2.19, O 2.28, O 2.38, O 2.67", "guest_moves_Å": 4.9, "film's_largest_move_Å": 1.0, "lesser_sites_passed": 7}, {"top_eV": 1.15, "neighbours_at_the_top_Å": "O 2.11, O 2.12, O 2.27, O 2.52, O 2.61", "next_site_eV": 0.82, "neighbours_there_Å": "O 2.10, O 2.11, O 2.18, O 2.21", "guest_moves_Å": 1.5, "film's_largest_move_Å": 0.9, "lesser_sites_passed": 1}], "film's_bonds_changed_at_the_end": {"broken": {"Hf–O": 1}, "made": {"Hf–O": 1}}, "lasting_change_in_the_film_eV": 0.01}}, "cell 2": {"search": "211 pulls and 5 bands met 83 sites and 16 converged saddles, in 6,132 force calls, of which the last 4,172 gained little or nothing.", "barrier_eV": {"r²SCAN": 2.19, "r²SCAN+rVV10": 2.16, "PBEsol": 1.89, "HSE06": 2.21, "DD-PBE0": 2.22}, "r²SCAN": {"lowest_site": {"film's_bonds_changed": {"broken": {"Hf–O": 1}}, "neighbours_Å": "O 2.14, O 2.15, O 2.23, O 2.27", "guest's_Bader_charge_e": 1.45, "cell's_moment_μB": 4.0, "guest's_Hirshfeld_moment_μB": 3.46, "highest_filled_level": {"over_the_film's_valence_edge_eV": 1.02, "share_on_the_guest": 0.74}, "lowest_empty_level": {"over_the_film's_valence_edge_eV": 3.82, "share_on_the_guest": 0.51}, "film's_strain_energy_eV": 2.06, "atoms_within_3.6_Å_of_the_guest_xyz": "O -1.32 1.43 -0.88; O -1.88 -0.75 0.72; O 1.66 0.84 -1.23; O 1.43 -1.38 1.11; O -0.22 0.24 -2.96; Si -1.50 1.19 -2.48; Hf -3.15 0.76 -0.09; Si 2.82 1.58 -0.34; O 3.07 0.66 0.99; O -1.50 -2.61 -1.55; Si 0.88 -2.87 1.58; Si 3.03 -0.90 1.35"}, "highest_top": {"distance_from_the_lowest_site_Å": 5.9, "film's_bonds_changed_since_then": {"made": {"Hf–O": 1}}, "neighbours_Å": "O 2.08, O 2.09, O 2.29, O 2.37", "guest's_Bader_charge_e": 1.4, "cell's_moment_μB": 4.0, "guest's_Hirshfeld_moment_μB": 3.32, "highest_filled_level": {"over_the_film's_valence_edge_eV": 1.67, "share_on_the_guest": 0.73}, "lowest_empty_level": {"over_the_film's_valence_edge_eV": 3.49, "share_on_the_guest": 0.55}, "film's_strain_energy_eV": 2.36, "atoms_within_3.6_Å_of_the_guest_xyz": "O -1.25 1.03 -1.30; O 1.35 0.95 -1.28; O -2.17 -0.30 0.66; O 1.31 -1.75 -0.89; Si -2.71 0.72 -0.56; O -1.17 -2.67 0.34; O 2.62 0.63 1.27; Hf 2.97 -0.28 -0.40; Hf 0.17 2.39 -1.92; Si -2.29 -1.87 1.17; O -0.60 3.14 0.40; O -0.21 2.06 2.67; O 1.14 -2.58 1.97; Hf 0.66 -3.39 0.20; O 0.63 -0.36 3.51"}, "hops": [{"top_eV": 1.74, "neighbours_at_the_top_Å": "O 2.06, O 2.10, O 2.59", "next_site_eV": 0.52, "neighbours_there_Å": "O 2.12, O 2.17, O 2.18, O 2.31", "guest_moves_Å": 2.7, "film's_largest_move_Å": 1.1}, {"top_eV": 1.36, "neighbours_at_the_top_Å": "O 2.20, O 2.21, O 2.30, O 2.64, O 2.66, O 2.67", "next_site_eV": 0.58, "neighbours_there_Å": "O 2.09, O 2.12, O 2.20, O 2.20", "guest_moves_Å": 4.0, "film's_largest_move_Å": 0.6, "lesser_sites_passed": 2}, {"top_eV": 2.11, "neighbours_at_the_top_Å": "O 2.00, O 2.08, O 2.36, O 2.42, O 2.71", "next_site_eV": 1.3, "neighbours_there_Å": "O 2.09, O 2.11, O 2.19, O 2.39, O 2.69", "guest_moves_Å": 2.5, "film's_largest_move_Å": 0.5}, {"top_eV": 2.19, "neighbours_at_the_top_Å": "O 2.08, O 2.09, O 2.29, O 2.37", "next_site_eV": 1.39, "neighbours_there_Å": "O 2.06, O 2.09, O 2.09, O 2.21", "guest_moves_Å": 2.2, "film's_largest_move_Å": 0.6}, {"top_eV": 1.93, "neighbours_at_the_top_Å": "O 2.03, O 2.12, O 2.15, O 2.47", "next_site_eV": 0.98, "neighbours_there_Å": "O 2.17, O 2.18, O 2.24, O 2.25, O 2.76", "guest_moves_Å": 2.1, "film's_largest_move_Å": 0.9, "lesser_sites_passed": 2}, {"top_eV": 1.86, "neighbours_at_the_top_Å": "O 2.13, O 2.17, O 2.43", "next_site_eV": 1.39, "neighbours_there_Å": "O 2.14, O 2.21, O 2.23, O 2.53", "guest_moves_Å": 2.7, "film's_largest_move_Å": 0.8, "lesser_sites_passed": 2}], "film's_bonds_changed_at_the_end": "none", "lasting_change_in_the_film_eV": 0.0}}, "cell 3": {"search": "5 paths that a learned potential proposed, 305 pulls and 4 bands met 99 sites and 24 converged saddles, in 9,257 force calls, of which the last 3,789 gained little or nothing.", "barrier_eV": {"r²SCAN": 2.76, "r²SCAN+rVV10": 2.77, "PBEsol": 2.46, "HSE06": 2.74, "DD-PBE0": 2.8}, "r²SCAN": {"lowest_site": {"film's_bonds_changed": "none", "neighbours_Å": "O 2.13, O 2.19, O 2.23, O 2.23", "guest's_Bader_charge_e": 1.49, "cell's_moment_μB": 4.0, "guest's_Hirshfeld_moment_μB": 3.43, "highest_filled_level": {"over_the_film's_valence_edge_eV": 1.27, "share_on_the_guest": 0.75}, "lowest_empty_level": {"over_the_film's_valence_edge_eV": 3.85, "share_on_the_guest": 0.49}, "film's_strain_energy_eV": 2.22, "atoms_within_3.6_Å_of_the_guest_xyz": "O 0.07 0.97 -1.89; O 0.19 -0.57 2.11; O -1.50 1.34 0.96; O 0.72 -1.62 -1.36; O 2.79 -1.02 0.08; Hf -0.58 1.30 2.77; Hf -0.34 -0.89 -2.98; O 0.96 3.03 -0.64; Si 2.31 -2.00 -1.12; Si 0.57 2.51 -2.12; O 0.93 2.33 2.28; Si -3.08 0.92 1.12; O -3.41 -0.08 -0.07; O -2.27 -0.54 -2.58"}, "highest_top": {"distance_from_the_lowest_site_Å": 8.8, "film's_bonds_changed_since_then": {"broken": {"Hf–O": 2}}, "neighbours_Å": "O 2.05, O 2.17, O 2.23, O 2.41, O 2.60", "guest's_Bader_charge_e": 1.43, "cell's_moment_μB": 4.0, "guest's_Hirshfeld_moment_μB": 3.19, "highest_filled_level": {"over_the_film's_valence_edge_eV": 0.91, "share_on_the_guest": 0.69}, "lowest_empty_level": {"over_the_film's_valence_edge_eV": 3.07, "share_on_the_guest": 0.61}, "film's_strain_energy_eV": 2.45, "atoms_within_3.6_Å_of_the_guest_xyz": "O 1.39 1.10 1.03; O 0.49 -2.08 -0.35; O -1.73 1.40 -0.16; O -0.83 -0.03 -2.26; Si -2.15 0.36 -1.38; O -2.28 -1.08 -0.63; Hf 0.89 0.03 2.85; O 0.79 2.72 -0.98; Hf -0.59 -2.11 -2.11; Si 1.80 2.48 0.24; O 2.00 -1.59 1.72; O -0.79 -1.25 2.78; Si 1.33 -2.79 0.91"}, "hops": [{"top_eV": 0.88, "neighbours_at_the_top_Å": "O 2.04, O 2.16, O 2.21, O 2.78", "next_site_eV": 0.13, "neighbours_there_Å": "O 2.06, O 2.18, O 2.19, O 2.34", "guest_moves_Å": 1.9, "film's_largest_move_Å": 0.6, "lesser_sites_passed": 1}, {"top_eV": 1.18, "neighbours_at_the_top_Å": "O 2.09, O 2.10, O 2.12", "next_site_eV": 0.04, "neighbours_there_Å": "O 2.13, O 2.17, O 2.19, O 2.37, O 2.52", "guest_moves_Å": 3.3, "film's_largest_move_Å": 0.7}, {"top_eV": 2.07, "neighbours_at_the_top_Å": "O 1.98, O 2.13, O 2.43, O 2.47, O 2.58, O 2.66", "next_site_eV": 1.55, "neighbours_there_Å": "O 2.03, O 2.14, O 2.23, O 2.24, O 2.58, O 2.76", "guest_moves_Å": 4.2, "film's_largest_move_Å": 0.8, "lesser_sites_passed": 2}, {"top_eV": 2.05, "neighbours_at_the_top_Å": "O 2.07, O 2.11, O 2.21, O 2.37, O 2.54", "next_site_eV": 1.74, "neighbours_there_Å": "O 2.09, O 2.11, O 2.13, O 2.13", "guest_moves_Å": 1.5, "film's_largest_move_Å": 0.4, "lesser_sites_passed": 1}, {"top_eV": 2.76, "neighbours_at_the_top_Å": "O 2.05, O 2.17, O 2.23, O 2.41, O 2.60", "next_site_eV": 1.39, "neighbours_there_Å": "O 2.11, O 2.13, O 2.20, O 2.32", "guest_moves_Å": 3.3, "film's_largest_move_Å": 0.6, "lesser_sites_passed": 2}, {"top_eV": 1.88, "neighbours_at_the_top_Å": "O 2.05, O 2.07, O 2.17", "next_site_eV": 0.13, "neighbours_there_Å": "O 2.06, O 2.18, O 2.19, O 2.34", "guest_moves_Å": 2.4, "film's_largest_move_Å": 0.4}], "film's_bonds_changed_at_the_end": {"broken": {"Hf–O": 1}}, "lasting_change_in_the_film_eV": 0.0}}}, "run_times": ["further relaxations at one charge, in r²SCAN at the searches' cutoff, in our DFT code, 3 runs (109 atoms): 137 to 160 s each on one H200.", "a stretch of the search for hops, in r²SCAN at the searches' cutoff, in our DFT code, 5 runs (109 atoms): 711 to 1,461 s each on one H200.", "searches for saddles and their ends with a learned potential, and not DFT, 4 runs (109 atoms): 398 to 537 s each on one shared H100.", "saddles from proposed paths, in r²SCAN at the searches' cutoff, in our DFT code, 2 runs (109 atoms): 124 to 520 s each on one H200.", "bands that could complete a lower chain, in r²SCAN at the searches' cutoff, in our DFT code, 2 runs (109 atoms): 36 to 47 s each on one H100.", "single points in r²SCAN, with the search for lower states, in our DFT code, 10 runs (108 to 109 atoms): 166 to 869 s each on 8 vCPUs (AMD EPYC).", "single points in r²SCAN, then r²SCAN+rVV10, then PBEsol, with the search for lower states, in our DFT code, 7 runs (109 atoms): 249 to 425 s each on 8 vCPUs (AMD EPYC).", "single points in HSE06, then DD-PBE0, with the search for lower states, in our DFT code, 7 runs (109 atoms): 29 to 52 s each on one H200.", "relaxations of the film with the guest taken out, in r²SCAN at the searches' cutoff, in our DFT code, 3 runs (108 atoms): 282 to 355 s each on 4 vCPUs (AMD EPYC)."]}